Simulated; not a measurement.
{"formula": "LiNbO3", "space_group": "R3m", "property": "refractive index and optical absorption", "method": {"name": "r²SCAN by independent particles, moved to HSE06's gap, without excitons, local fields, phonons or spin–orbit coupling", "program": "dft", "known_error": "In our tests on 54 crystals with direct gaps over 1.2 eV, it missed the refractive index measured below the gap by 3% on average, while Abbe numbers were about a quarter too high, and absorption near the edge was often only half the measured."}, "notes": ["The onsets share the error of HSE06's gap. In our tests on 35 oxides of early transition metals to which it gave over 4 eV, HSE06's gap was always wider than the measured one, mostly an edge of absorption, by 1.0 eV on average.", "Coordinates of k are in the reciprocal axes of the conventional cell.", "The remaining notes are on the crystal's structure and ground state.", "In a wide-gap oxide of Ti, V, Nb, Ta, Mo or W, the gap in r²SCAN is typically 0 to 15% below the measured edge of absorption, by our tests."], "structure": {"cell": {"a": 5.523, "c": 7.054}, "sites": [["Li", "3a", 0, 0, 0], ["Nb", "3a", 0, 0, 0.3956], ["O", "9b", 0.1604, 0.8396, 0.184]], "relaxed_in": "r²SCAN", "starting_structure": "a calculated one from the Alexandria database"}, "values": {"refractive_index_at_long_wavelengths": 2.05, "electronic_permittivity": 4.21, "refractive_index_at_589_nm": 2.11, "refractive_index_at_589_nm_by_polarisation": {"across c": 2.16, "along c": 2.01}, "birefringence_at_long_wavelengths": 0.132, "birefringence_at_589_nm": 0.148, "abbe_number": 26, "onset_of_direct_absorption_at_1_per_μm_eV": 5.24, "onset_above_band_gap_eV": 1.02, "onset_of_direct_absorption_at_10_per_μm_eV": 5.29, "direct_absorption_at_589_nm_per_μm": 0, "efficiency_of_an_ideal_solar_cell_0.5_μm_thick_by_direct_absorption_percent": 0.0}, "measured": ["Measured on LiNbO3 (R3c): electronic permittivity 4.5 (single crystal, at 1060 nm, square of refractive index at 1.06 um).", "Measured on LiNbO3 (R3c): refractive index 2.29 (single crystal, at 633 nm, listed as n0).", "Measured on LiNbO3 (R3c): refractive index 2.286 (at 632.8 nm, in the basal plane, 298 K).", "Measured on LiNbO3 (R3c): refractive index 2.15 (at 1500 nm, along c).", "Measured on LiNbO3 (R3c): refractive index 2.3 (single crystal, birefringent).", "Measured on LiNbO3 (R3c): refractive index 2.31 (single crystal, at 577 nm, in the basal plane).", "Measured on LiNbO3 (R3c): refractive index 2.2 (at 550 nm, along c, 300 K).", "Measured on LiNbO3 (R3c): refractive index 2.15 (at 1300 nm).", "Measured on LiNbO3 (R3c): refractive index 2.21 (at 1550 nm, in the basal plane).", "Measured on LiNbO3 (R3c): refractive index 2.21 (at 600 nm, along c, 298 K).", "Measured on LiNbO3 (R3c): size of the birefringence 0.09 (single crystal, at 589 nm).", "Measured on LiNbO3 (R3c): size of the birefringence 0.0919 (single crystal, at 600 nm)."], "ground_state": {"method": "r²SCAN", "program": "dft", "energy_above_hull_meV_per_atom": 102, "magnetic_order": "none"}, "notes_on_the_results": {"notes": ["Every transition is moved up by 1.02 eV, which makes the least direct gap 5.24 eV, as in HSE06. The band gap in HSE06 is 4.22 eV, and without phonons nothing is absorbed between the two.", "The transition across r²SCAN's least direct gap, at a point near k = (0.14, 0, 0.14), is allowed: its Kane energy 2|p|²/m is 1.44 eV, as a mean over polarisations (2.2 across c and 0.00 along c).", "Some polarisation reaches 1 per μm at 5.24 eV, and at 5.37 eV all of them do, a spread of 0.13 eV. By axis, it is first reached at 5.24 eV across c and 5.37 eV along c.", "Up to 12 eV, the mean ε₂, smoothed by 0.1 eV, has peaks of 10 at 6.9 eV, 5.6 at 9.7 eV and 3.4 at 11.3 eV.", "The remaining notes are on the crystal's structure and ground state.", "The crystal lies 102 meV per atom above another structure of this formula, a measured one (COD 2101175) in space group R3c."]}, "run_times": {"this_property": ["HSE06 single point with band energies (5 atoms, 108 k-points, bands at 3 k-points): 11 s on 16 vCPUs (Intel Xeon).", "r²SCAN single point with independent-particle optics (5 atoms, 256 k-points, 37 bands, k·p interpolation between the k-points): 30 s on 4 vCPUs (Intel Xeon).", "r²SCAN single point with independent-particle optics (5 atoms, 256 k-points, 1 k-point for the optics, 15 empty bands): 9 s on 4 vCPUs (Intel Xeon).", "Together these used 5.5 vCPU-minutes."]}}